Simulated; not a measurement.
{"material": "amorphous Zr₈₃Lu₁₇ oxide", "family": "amorphous high-κ oxides", "design": {"base": "Zr", "second": "Lu", "second_percent": 17, "third": null, "third_percent": 0, "fourth": null, "fourth_percent": 0, "nitrogen": 0}, "nominal_atomic_percent": {"Lu": 5.83, "O": 65.69, "Zr": 28.47}, "method": "One cell of this glass, which learned potentials quenched from the melt and DFT then relaxed. One cell's values scatter about the glass's. Springs kept the hot anions from pairing. So fast a quench leaves more disorder than a real glass has, and the composition may really crystallise or unmix. VASP then calculated the cells in r²SCAN+rVV10 at one k-point, without spin. A cell counts as relaxed if no force is over 0.15 eV/Å. A learned potential proposes how the ions follow a strain or a field, and directions in which it slides are pinned. That can leave one cell's modulus a fifth too high. The moduli are Voigt's averages, an upper bound. Neighbours are counted within 1.32 times the cation's usual distance to its three nearest anions, and their means are over the cations. The mean bond length averages each kind of bond's median. The formation energy is from the elements' crystals and molecules, whose runs had their own cutoff and k-meshes, with no correction. The electrons' responses are plain r²SCAN's. The spectrum is of independent electrons on a finer mesh, with the empty bands raised by HSE06's shift. Tauc's line is fitted where α is 30,000 to 200,000 per cm, and no gap is given where it ends well below the cells' lowest transitions. The index is at 633 nm, from ε∞ in a finite field, with that spectrum's dispersion.", "check_against_measurements": {"summary": "Against measurements on dense films and bulk glasses of oxides and oxynitrides, this method's mean error, and its root-mean-square error in a change, were: density 1% low and 5% (45 cases); Young's modulus 18% low and 21% (29 cases); index 1% high and 3% (34 cases); dielectric constant κ 3% low and 37% (76 cases); Tauc gap 13% low and 23% (31 cases, and 1 with no value). Over amorphous materials of all sorts, they were 1% high and 2% for 50 bond lengths, and 1% high and 13% for 53 coordination numbers. No formation energy or thermal conductivity was compared.", "properties": {"density": {"bar": "met", "least_change_taken_as_resolved": "12%"}, "Young's modulus": {"bar": "missed, with an error in a change of 21% (23% among films), against a bar of 11% and 64% for predicting no change", "least_change_taken_as_resolved": "26%"}, "refractive index": {"bar": "missed, with an error in a change of 4.1% among films, against a bar of 3.5% and 19% for predicting no change", "least_change_taken_as_resolved": "7%"}, "dielectric constant κ": {"bar": "missed, with an error in a change of 37% (45% among films), against a bar of 15% and 90% for predicting no change", "least_change_taken_as_resolved": "57%"}, "Tauc gap": {"bar": "missed, with an error in a change of 23%, against a bar of 9% and 39% for predicting no change", "least_change_taken_as_resolved": "26%"}, "mean bond length": {"bar": "missed, with an error in a change of 2.7% among films, against a bar of 2% and 22% for predicting no change", "least_change_taken_as_resolved": "4%"}, "mean coordination number": {"bar": "missed, with an error in a change of 13% (15% among films), against a bar of 10% and 69% for predicting no change", "least_change_taken_as_resolved": "17%"}}}, "known_limit": "In the comparison with measurements, five of nine films with much La or Zr had a calculated κ of 1.6 to 1.8 times the measured one, though two of LaLuO₃ had a third too little. So a rise in κ that comes from adding either may not be real.", "atoms_in_the_cell": {"Lu": 6, "O": 67, "Zr": 29}, "density_g_per_cm3": 6.184, "youngs_modulus_gpa": 135.328, "mean_coordination": 6.514, "mean_bond_length_angstrom": 2.148, "formation_energy_ev_per_atom": -3.7, "bulk_modulus_gpa": 131.168, "shear_modulus_gpa": 50.95, "failures": [], "structure_from_the_learned_potential": {"cubic_cell_side_angstrom": 10.886, "positions_angstrom": {"Lu": [[0.346, 9.925, 1.22], [8.924, 6.663, 9.659], [10.457, 4.543, 1.099], [2.369, 1.647, 2.403], [2.61, 8.148, 6.771], [9.742, 1.708, 2.732]], "O": [[2.791, 9.114, 1.709], [0.633, 3.951, 7.078], [3.935, 4.738, 4.799], [7.051, 2.692, 7.466], [0.37, 8.303, 2.616], [7.475, 7.107, 8.095], [6.792, 8.303, 4.84], [9.585, 8.724, 10.404], [8.106, 8.498, 2.079], [9.23, 3.425, 4.97], [1.032, 0.516, 6.211], [1.405, 8.594, 10.567], [2.144, 6.016, 7.583], [8.903, 6.077, 3.218], [6.122, 9.071, 7.465], [4.182, 0.624, 1.762], [7.407, 10.599, 5.777], [9.318, 10.803, 1.643], [8.608, 5.61, 0.612], [0.168, 7.34, 8.455], [6.486, 5.437, 3.319], [6.484, 5.571, 5.945], [7.757, 2.199, 10.008], [3.087, 6.569, 3.249], [2.957, 3.849, 1.935], [4.098, 0.431, 9.084], [2.675, 2.513, 6.295], [8.709, 3.291, 1.773], [9.875, 0.942, 4.804], [3.305, 10.055, 6.112], [5.038, 6.238, 8.939], [0.89, 0.135, 3.101], [9.425, 5.137, 8.007], [2.679, 4.55, 9.792], [4.532, 4.002, 7.39], [9.49, 9.418, 7.344], [6.898, 10.64, 9.624], [0.709, 5.678, 2.591], [10.391, 0.268, 9.955], [10.332, 3.444, 10.014], [5.476, 10.323, 3.837], [5.745, 3.023, 1.595], [1.097, 2.914, 3.972], [6.623, 10.575, 1.678], [4.351, 7.808, 5.661], [9.216, 6.617, 5.765], [5.235, 3.119, 9.968], [9.566, 1.961, 7.159], [1.756, 10.122, 8.421], [7.521, 4.691, 9.399], [1.89, 0.459, 0.383], [0.801, 5.68, 5.045], [0.628, 6.164, 0.061], [4.844, 9.194, 10.814], [0.488, 2.469, 1.344], [5.0, 1.077, 6.736], [7.707, 1.072, 3.556], [9.386, 9.051, 4.501], [7.138, 7.862, 10.677], [0.849, 8.295, 5.532], [3.441, 8.234, 8.848], [4.065, 2.003, 3.941], [1.939, 2.128, 8.734], [5.931, 5.417, 0.687], [5.465, 7.695, 2.564], [3.326, 6.466, 0.394], [6.57, 2.947, 4.749]], "Zr": [[7.932, 4.957, 4.658], [4.192, 4.452, 0.401], [6.226, 5.11, 7.929], [8.009, 8.371, 6.505], [0.666, 1.816, 10.267], [0.003, 5.924, 6.937], [4.731, 2.932, 5.606], [2.172, 4.696, 3.737], [5.733, 1.508, 2.816], [2.885, 0.712, 7.364], [8.026, 1.663, 5.672], [0.239, 10.14, 4.809], [5.983, 1.477, 8.96], [7.964, 9.855, 0.261], [4.735, 9.512, 1.952], [2.553, 3.947, 7.882], [1.913, 7.19, 1.673], [2.083, 6.637, 9.621], [10.744, 9.422, 8.855], [4.973, 6.533, 4.253], [7.244, 6.701, 1.79], [5.297, 9.82, 5.794], [8.905, 3.22, 8.584], [7.661, 9.842, 3.547], [3.028, 9.899, 10.214], [7.254, 3.743, 0.412], [5.69, 8.112, 9.21], [10.485, 7.056, 4.014], [0.315, 2.379, 5.802]]}}, "structure_relaxed_by_dft": {"cubic_cell_side_angstrom": 10.858, "positions_angstrom": {"Lu": [[0.341, 9.877, 1.213], [8.925, 6.66, 9.635], [10.438, 4.554, 1.13], [2.359, 1.64, 2.394], [2.584, 8.155, 6.789], [9.747, 1.715, 2.752]], "O": [[2.761, 9.111, 1.711], [0.604, 3.934, 7.109], [3.935, 4.735, 4.813], [7.03, 2.722, 7.429], [0.397, 8.3, 2.661], [7.427, 7.07, 8.075], [6.748, 8.252, 4.833], [9.58, 8.746, 10.381], [8.145, 8.486, 2.067], [9.217, 3.368, 4.93], [1.02, 0.509, 6.212], [1.397, 8.586, 10.522], [2.138, 6.012, 7.558], [8.899, 6.029, 3.19], [6.088, 9.048, 7.465], [4.182, 0.631, 1.733], [7.379, 10.542, 5.772], [9.308, 10.849, 1.536], [8.592, 5.597, 0.612], [0.143, 7.298, 8.459], [6.464, 5.431, 3.294], [6.467, 5.534, 5.906], [7.731, 2.19, 9.988], [3.111, 6.551, 3.251], [2.954, 3.847, 1.935], [4.081, 0.433, 9.057], [2.657, 2.527, 6.261], [8.672, 3.304, 1.819], [9.853, 0.9, 4.818], [3.275, 10.05, 6.036], [5.031, 6.167, 8.95], [0.865, 0.146, 3.09], [9.324, 5.111, 7.918], [2.633, 4.538, 9.782], [4.53, 3.98, 7.38], [9.466, 9.37, 7.312], [6.865, 10.625, 9.594], [0.728, 5.684, 2.612], [10.369, 0.341, 9.788], [10.304, 3.48, 9.994], [5.446, 10.309, 3.829], [5.722, 3.013, 1.58], [1.08, 2.897, 3.961], [6.608, 10.54, 1.686], [4.331, 7.796, 5.673], [9.175, 6.593, 5.734], [5.204, 3.113, 9.927], [9.527, 1.933, 7.138], [1.791, 10.029, 8.342], [7.51, 4.667, 9.4], [1.864, 0.46, 0.371], [0.792, 5.629, 5.048], [0.626, 6.178, 0.095], [4.83, 9.165, 10.793], [0.498, 2.492, 1.345], [4.989, 1.075, 6.721], [7.708, 1.036, 3.55], [9.347, 9.017, 4.491], [7.137, 7.837, 10.652], [0.806, 8.238, 5.562], [3.456, 8.186, 8.849], [4.049, 2.006, 3.926], [1.95, 2.116, 8.703], [5.925, 5.41, 0.685], [5.486, 7.71, 2.565], [3.333, 6.463, 0.398], [6.552, 2.912, 4.7]], "Zr": [[7.913, 4.902, 4.608], [4.193, 4.441, 0.39], [6.243, 5.077, 7.902], [7.969, 8.337, 6.491], [0.67, 1.849, 10.234], [10.841, 5.907, 6.918], [4.724, 2.934, 5.588], [2.183, 4.674, 3.745], [5.738, 1.51, 2.818], [2.876, 0.717, 7.321], [8.01, 1.63, 5.661], [0.237, 10.093, 4.801], [5.954, 1.474, 8.924], [7.944, 9.856, 0.259], [4.702, 9.498, 1.954], [2.554, 3.954, 7.86], [1.933, 7.173, 1.685], [2.072, 6.627, 9.606], [10.722, 9.423, 8.815], [4.988, 6.532, 4.269], [7.232, 6.697, 1.773], [5.273, 9.793, 5.788], [8.886, 3.207, 8.564], [7.613, 9.781, 3.54], [3.035, 9.885, 10.174], [7.252, 3.735, 0.426], [5.667, 8.054, 9.195], [10.457, 7.025, 4.009], [0.308, 2.374, 5.801]]}}, "run_times": ["melt and quench on the learned potential PET-MAD-S 1.6 (with VASP's single points, to correct its pressure), 6 runs (99 to 102 atoms): 8,993 to 13,528 s each on 4 vCPUs (AMD EPYC).", "r²SCAN+rVV10 relaxation in VASP, 6 runs (99 to 102 atoms): 763 to 3,246 s each on 16 vCPUs (AMD EPYC, Intel Xeon).", "r²SCAN response to a field in VASP, 4 runs (99 to 102 atoms): 1,549 to 2,970 s each on 16 vCPUs (AMD EPYC, Intel Xeon).", "r²SCAN+rVV10 force constants in VASP, 4 runs (99 to 102 atoms): 691 to 1,142 s each on 16 vCPUs (AMD EPYC, Intel Xeon).", "r²SCAN+rVV10 elastic constants in VASP, 5 runs (99 to 102 atoms): 1,041 to 1,649 s each on 16 vCPUs (AMD EPYC, Intel Xeon).", "HSE06 levels in VASP, 4 runs (99 to 102 atoms): 470 to 1,086 s each on 16 vCPUs (AMD EPYC, Intel Xeon).", "r²SCAN optical spectrum in VASP, 4 runs (99 to 102 atoms): 911 to 1,346 s each on 16 vCPUs (AMD EPYC, Intel Xeon).", "r²SCAN+rVV10 elastic constants in VASP, with no result: 1,177 s on 16 vCPUs (Intel Xeon)."]}